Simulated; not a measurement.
{"formula": "BeSnP2", "space_group": "I-42d", "property": "self-trapping of a carrier as a small polaron", "of": {"carrier": "hole"}, "method": {"name": "r²SCAN supercell at one k-point, searched from several distortions in PBEsol, with the carrier's self-interaction avoided by taking its energy from an orbital of the distorted, neutral cell and its forces from a run with a twentieth of it", "program": "VASP 6.6.1, with our DFT code for the permittivities", "known_error": "In 34 cases in oxides and halides, of which only three were free holes, it agreed with measurement on whether a carrier traps itself."}, "notes": ["A starting distortion around a single atom was calculated for P and Sn, and for no other element.", "The values leave out spin–orbit coupling.", "The remaining notes are on the crystal's structure and ground state.", "The gap in r²SCAN is typically 20 to 30% too narrow, by our tests."], "structure": {"cell": {"a": 5.408, "c": 10.874}, "sites": [["Be", "4a", 0, 0, 0], ["Sn", "4b", 0, 0, 0.5], ["P", "8d", 0.1986, 0.25, 0.125]], "relaxed_in": "r²SCAN", "starting_structure": "a calculated one from the Materials Project"}, "values": {"trapping_energy_eV": 0.0}, "ground_state": {"method": "r²SCAN", "program": "our DFT code", "energy_above_hull_meV_per_atom": 5, "magnetic_order": "none"}, "notes_on_the_results": {"notes": ["The supercell has 48 atoms, and its images lie 10.1 Å apart. In that cell, at one mean-value k-point, away from Γ, VASP relaxed two starting distortions with PBEsol, in which none bound the hole, and then the likeliest of them with r²SCAN. In r²SCAN, at that k-point, the undistorted cell's highest filled orbital is 70% on P, 17% on Sn and 13% on Be, counting only what lies within spheres about the atoms.", "No self-trapped hole was found. From the likeliest starting structure it spread too far to count as localised in both functionals, even when the forces that it exerts on the atoms were artificially increased. So the trapping energy is given as 0. A large polaron, wider than the cell, isn't ruled out."]}, "run_times": {"this_property": ["Our DFT code, r²SCAN single point (8 atoms, 75 k-points): 6 s on 4 vCPUs (Intel Xeon Platinum 8488C).", "Our DFT code, r²SCAN DFPT Γ-point phonons, permittivity and Born charges with their ground state (8 atoms, 147 k-points, 8×8×8 k-mesh for the density and further k-points of its own for the field's response): 29 s on 16 vCPUs (AMD EPYC)."]}}